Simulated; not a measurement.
{"formula": "TlSbTeSe", "space_group": "R3m", "property": "a calculation that gave no result", "of": {"calculation": "an absorption spectrum with spin–orbit coupling", "settings": {"gap": "HSE06", "wavelength": 589, "thickness": 500}}, "method": {"name": "an absorption spectrum with spin–orbit coupling, for the crystal as relaxed in r²SCAN+rVV10", "program": "dft"}, "notes": ["The remaining notes are on the crystal's structure and ground state.", "The ground state's two gaps alone don't show whether spin–orbit coupling has inverted the bands.", "Without spin–orbit coupling, a narrow gap in r²SCAN+rVV10 of a compound of Sb, Te, Hg or Tl can be too wide as well as too narrow.", "With spin–orbit coupling a gap in r²SCAN+rVV10 is usually too narrow, unless the bands are inverted, so it needn't be nearer the real one than the gap without."], "structure": {"cell": {"a": 4.296, "c": 23.159}, "sites": [["Tl", "3a", 0, 0, 0], ["Sb", "3a", 0, 0, 0.4853], ["Te", "3a", 0, 0, 0.2274], ["Se", "3a", 0, 0, 0.75]], "relaxed_in": "r²SCAN+rVV10", "starting_structure": "a calculated one from the Open Quantum Materials Database"}, "ground_state": {"method": "r²SCAN+rVV10", "program": "dft", "energy_above_hull_meV_per_atom": 5, "magnetic_order": "none"}, "notes_on_the_results": {"notes": ["With spin–orbit coupling r²SCAN's bands have no gap, against 0.19 eV without it, and a metal's spectrum with the coupling hasn't been set up here."]}, "run_times": {"this_calculation": ["r²SCAN single point, 2 runs (4 atoms): 6 s (81 k-points) and 13 s (392 k-points) on 4 vCPUs (Intel Xeon).", "r²SCAN single point with band energies, 3 runs (4 atoms, 196 k-points): from 9 s (bands at 14 k-points) to 24 s (bands at 150 k-points) on 4 vCPUs (Intel Xeon), summing to 43 s.", "r²SCAN+SOC single point with band energies (4 atoms, 196 k-points, with a search for the band edges over many further k-points): 15 s on 16 vCPUs (Intel Xeon).", "Together these used 8.1 vCPU-minutes."]}}